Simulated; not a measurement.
{"step": "CH3C(CH2)NH2* → CH3C(CH2)NH* + H*", "face": "NiSi(111)", "about": "Part of a network of reactions for the thermal atomic layer deposition of NiSi on itself. The slab was cut from the crystal at rev-vdW-DF2's lattice (a = 5.156, b = 3.364, c = 5.600 Å), and is 8.2 Å thick, with its lowest 57% of atoms held and Ni and Si outermost. In rev-vdW-DF2 it had the lowest surface energy, by only 1 to 3%, of 39 endings of 9 low-index faces that aren't polar, each in its smallest cell, at chemical potentials midway between those of the film's equilibria with its two neighbouring solids. In rev-vdW-DF2's tests of this slab with Cl, CO and an adatom, a finer k-mesh than the energies' moved an energy of adsorption by up to 0.01 eV (0.8%), a wider cell (where the site was the same) by 0.009 eV (0.7%), and more held layers by 0.03 eV (2.3%), where the percentages are of those energies' mean size.", "method": "Plane-wave PAW DFT in our DFT code. rev-vdW-DF2 made the structures and vibrations, from starts that learned potentials proposed, and r²SCAN+rVV10, optB88-vdW and RPBE are single points on those structures. optB88-vdW is close kin to rev-vdW-DF2, so their agreement shows little, and RPBE has no dispersion, so it binds large fragments too weakly. A star marks what is adsorbed. Each fragment is alone in its cell on a clean face, where a film that grows is crowded and rough. Energies are electronic, with no zero-point energy unless they say so. The slab is Ni42Si48, with its lowest 51 atoms held, in a cell of 1.16 nm² by 25 Å, with a dipole correction. Its k-mesh is 2×2 shifted for structures and 3×3 shifted for energies, which are extrapolated from a Gaussian smearing of 0.2 eV. Each energy had a search for lower electronic states. rev-vdW-DF2's also tested for a magnet, and the other methods have spin only where it found one. Wavenumbers are with the slab held still, so by the reduced mass the stretch of a bond to one of its atoms is too low, by up to about half where that atom is much the lighter. Reactants and products are each at their lowest found, and apart, from runs that aren't among those timed here. Free molecules and solids were relaxed in rev-vdW-DF2 too, in cells and meshes of their own, and each method has one cutoff for them and the slab. Atoms count as bonded within 1.22 times the sum of their covalent radii plus 0.1 Å, and hollows of different stacking aren't told apart.", "search": "The learned potential PET-MAD began 18 scans and 40 guesses with the bonds half made, and refined the lowest, which it also tried at 24 other places. Another learned potential climbed from 32 copies of the lowest tops. DFT tried 4 of the lowest paths, and a lower one may exist. Moves between sites and conformers are taken to be faster than the step. One calculator jumped between all these structures, which is the likely cause of any warning on its trajectory's energy.", "known_errors": ["Against 15 barriers of small molecules on Ru, Rh, Ir and NiAl, derived from measurements (three are those of functionals that match molecular beams, one of them RPBE), the mean absolute error was 0.41 eV (46% of the mean size) in rev-vdW-DF2, 0.50 (55%) in r²SCAN+rVV10, 0.35 (39%) in optB88-vdW and 0.16 (18%) in RPBE. On average rev-vdW-DF2 put the 7 from the gas 0.56 eV (77%) too low, the 5 splittings on the surface 0.29 eV (31%) too low and the 3 recombinations 0.28 eV (22%) too high. In rev-vdW-DF2, 29 differences between them of over 0.2 eV (0.87 on average) were 58% off, and 86% had the right sign. So rev-vdW-DF2 missed our pass mark (0.2 eV and 25%, with differences under 50% off and 85% right in sign). RPBE met it. Trends between faces are barely tested. No measured case had a halogen, a precursor or a large ligand, or was on Mo or a silicide.", "A random 162 steps were searched again on PET-MAD alone, about three times as hard and from another seed. In rev-vdW-DF2 its top was over 0.1 eV lower (about 14% of a typical barrier) in 24, and that much higher in 11. Only 10 of the lower ones were converged saddles that lead to the products, and those were at most 0.5 eV lower.", "As a test of the program alone, VASP made r²SCAN+rVV10 single points on the same structures for 1099 steps of smaller fragments without spin. Its barriers differed from our DFT code's by a mean 0.004 eV (0.6% of their mean size), and by at most 0.03."], "outcome": "The top is a saddle that was converged on DFT's forces, with a negative curvature along its mode. DFT relaxations from its two sides gave the structures before and after it. Those could stop at 0.05 eV/Å, so either may be a shelf and no true minimum.", "top_above_the_reactants_eV": {"rev-vdW-DF2": 1.23, "r²SCAN+rVV10": 1.28, "optB88-vdW": 1.28, "RPBE": 1.29, "range": "0.06 eV, 5% of their mean size (0.05 eV without RPBE)"}, "top_above_the_free_molecule_eV": {"rev-vdW-DF2": -1.08, "r²SCAN+rVV10": -1.4, "optB88-vdW": -0.99, "RPBE": 0.11, "range": "1.51 eV, 169% of their mean size (0.41 eV without RPBE)", "signs": "differ, but only by RPBE's"}, "reaction_energy_eV": {"rev-vdW-DF2": -0.34, "r²SCAN+rVV10": -0.4, "optB88-vdW": -0.4, "RPBE": -0.34, "range": "0.06 eV, 16% of their mean size (0.06 eV without RPBE)", "signs": "agree"}, "rates": {"about": "By transition-state theory, at kT/h over the highest in free energy of the top and the two sides, with no tunnelling, diffusion or count of equivalent paths. Where two fragments meet, a constant is per site, and is to be multiplied by both coverages. The adsorbate's atoms vibrate harmonically on a rigid slab, with imaginary modes and those under 50 cm⁻¹ raised to that, which understates the entropy of what is loosely bound.", "°C": [200, 300, 400], "forward": {"rev-vdW-DF2_zero_point_change_to_the_top_eV": -0.23, "rev-vdW-DF2_prefactor_over_the_top_at_300_°C_per_s": "9.1e+12", "log10_rate_constant_per_s": {"rev-vdW-DF2": [2.2, 4.2, 5.5], "r²SCAN+rVV10": [1.7, 3.7, 5.2], "optB88-vdW": [1.7, 3.7, 5.2], "RPBE": [1.6, 3.7, 5.1], "range": [0.6, 0.5, 0.4], "range_without_RPBE": [0.5, 0.5, 0.3]}}, "backward": {"rev-vdW-DF2_zero_point_change_to_the_top_eV": -0.07, "rev-vdW-DF2_prefactor_over_the_top_at_300_°C_per_s": "4.6e+12", "log10_rate_constant_per_s": {"rev-vdW-DF2": [-3.3, -0.5, 1.5], "r²SCAN+rVV10": [-4.6, -1.5, 0.6], "optB88-vdW": [-4.5, -1.5, 0.6], "RPBE": [-3.9, -1.0, 1.0], "range": [1.3, 1.0, 0.9], "range_without_RPBE": [1.3, 1.0, 0.9]}}, "from_the_gas": {"about": "Of an ideal gas that is trapped at every collision, and then either leaves or takes this step, on 15 sites a nm².", "collisions_per_site_and_s_at_10_Pa": [11000.0, 9700.0, 9000.0], "log10_chance_per_collision": {"rev-vdW-DF2": [0.0, 0.0, 0.0], "r²SCAN+rVV10": [0.0, 0.0, 0.0], "optB88-vdW": [0.0, 0.0, 0.0], "RPBE": [-5.9, -5.9, -5.8], "range": [5.9, 5.9, 5.8], "range_without_RPBE": [0.0, 0.0, 0.0]}}}, "in_rev-vdW-DF2": {"apart": {"CH3C(CH2)NH2*": "C to 1 Si (×2); N to 1 Si", "CH3C(CH2)NH*": "C to 1 Si (×2); N to 1 Si", "H*": "H to 1 Si"}, "along_the_path": {"before": {"eV_against_the_top_on_the_structures_mesh": -0.81, "parting_N9–H10_Å": 1.03, "bonded": "C to 1 Si (×2); N to 1 Si"}, "top": {"eV_against_the_top_on_the_structures_mesh": 0.0, "parting_N9–H10_Å": 1.5, "bonded": "C to 1 Si (×2); N to 1 Si; H to 1 Ni"}, "after": {"eV_against_the_top_on_the_structures_mesh": -0.48, "parting_N9–H10_Å": 2.42, "bonded": "C to 1 Si (×2); N to 1 Si; H to 1 Ni and 1 Si"}}, "at_the_top": {"bonds_to_the_slab_Å": {"C1–Si(s)": [1.94], "C4–Si(s)": [1.99], "N9–Si(s)": [1.83], "H10–Ni(s)": [1.72]}, "own_bonds_Å": {"C1–C4": 1.56, "C4–C5": 1.52, "C4–N9": 1.47}, "bader_charge_e": -1.66, "bader_charges_e": {"C1": -0.63, "C4": -0.22, "C5": 0.02, "N9": -1.31}, "work_function_eV": {"clean": 4.92, "with_it": 4.21}, "d_band_centre_of_the_bonded_atoms_when_clean_eV": -1.9, "largest_move_of_a_slab_atom_Å": 0.58, "wavenumbers_cm-1": "1127i 161 175 188 255 267 359 384 478 576 617 657 707 815 896 914 982 1007 1027 1094 1107 1161 1243 1354 1373 1431 1433 2901 2910 2969 2974 3007 3299", "structure_Å": "C1 0.00 0.00 1.71; H2 -0.39 0.80 2.37; H3 0.85 -0.46 2.23; C4 -1.11 -1.06 1.47; C5 -1.29 -2.02 2.64; H6 -2.10 -2.74 2.44; H7 -1.54 -1.46 3.56; H8 -0.37 -2.58 2.82; N9 -2.37 -0.35 1.18; H10 -3.44 -1.17 0.54; H11 -2.82 0.08 1.99; Si(s) 0.65 0.70 0.03; Si(s) -0.70 -1.98 -0.24; Si(s) -2.50 0.56 -0.40; Ni(s) -4.72 -0.69 -0.51"}}, "notes": ["No barrier was sought between the gas and its adsorbed state."], "run_times": ["a search for a fragment's poses with the learned potential PET-MAD (101 atoms): 523 s on 16 vCPUs (AMD EPYC).", "a search for a step's saddles with the learned potential PET-MAD (101 atoms): 587 s on 16 vCPUs (AMD EPYC).", "rev-vdW-DF2 search for a saddle and its ends in our DFT code, with the learned potential PET-MAD choosing the steps, 2 runs (101 atoms): 663 to 954 s each on 16 vCPUs (AMD EPYC, Intel Xeon).", "rev-vdW-DF2 relaxation of a slab in our DFT code (90 atoms): 40 s on 16 vCPUs (AMD EPYC).", "rev-vdW-DF2 single point on a slab in our DFT code, with a search for lower electronic states, 3 runs (90 to 101 atoms): 27 to 262 s each on 16 vCPUs (AMD EPYC).", "r²SCAN+rVV10 single point on a slab in our DFT code, with a search for lower electronic states, 2 runs (90 to 101 atoms): 126 to 161 s each on 16 vCPUs (AMD EPYC).", "optB88-vdW single point on a slab in our DFT code, with a search for lower electronic states, 2 runs (90 to 101 atoms): 44 to 65 s each on 16 vCPUs (AMD EPYC).", "RPBE single point on a slab in our DFT code, with a search for lower electronic states, 2 runs (90 to 101 atoms): 29 to 43 s each on 16 vCPUs (AMD EPYC).", "searches for saddles and their ends with a learned potential, and not DFT (101 atoms): 19 s on one shared H100.", "rev-vdW-DF2 force constants of an adsorbate by finite differences in our DFT code, 2 runs (101 atoms): 464 to 1,151 s each on 16 vCPUs (AMD EPYC, Intel Xeon)."]}